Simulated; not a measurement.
{"formula": "CdGeO3", "space_group": "R-3", "property": "lattice thermal conductivity", "of": {"temperature_K": 300}, "method": {"name": "the phonons' Boltzmann equation with three-phonon, four-phonon and isotope scattering, and wave-like tunnelling between branches, on forces from r²SCAN", "program": "The DFT code, phono3py 4.13 and FourPhonon 1.3, with our own scripts for the force constants", "known_error": "In our test of r²SCAN near 300 K on 44 crystals that are bonded in three dimensions, it lay typically 13% above single crystals' measured values and 50% above polycrystals', and one in ten was off by a factor of 2."}, "notes": ["The conductivity is a mean over directions, for the perfect lattice as it is at 0 K, whether or not that survives to this temperature.", "The force constants were fitted to the forces in 142 randomly displaced supercells, with Born charges found by perturbation theory with r²SCAN.", "The strongest bonds set the cubic forces' share, which says little of a loosely held atom.", "The carriers' medians are weighted by the heat that each mode carries, and that of the free path needn't be the product of the other two. These medians follow whichever modes still carry the heat, so more scattering can raise them.", "Branches are counted from the lowest at each wavevector.", "The phonons' mesh has 1,089 wavevectors, and a listed mode's share of the heat is that of all its equivalent wavevectors together. The modes nearest Γ also stand for the longer waves that the mesh misses, so their shares, and those of the lowest frequencies, depend on the mesh.", "Tunnelling between branches is in the conductivity, and is left out of the shares of the heat and of the medians.", "Wavevectors q are in the reciprocal axes of the conventional cell.", "The remaining notes are on the crystal's structure and ground state.", "The measured crystal that matches it was made under high pressure, and may be only metastable at normal pressure.", "A real form can lie above another if it is made at high pressure or temperature. DFT can also misrank two forms, as r²SCAN puts rutile above anatase, and hcp Co above bcc.", "The gap of an oxide of Zn, Cd, In or tetravalent Sn in r²SCAN is often half the real one."], "caution": "The crystal's structure or ground state is in some doubt; see the notes after the results.", "structure": {"cell": {"a": 5.111, "c": 15.016}, "sites": [["Cd", "6c", 0, 0, 0.1336], ["Ge", "6c", 0, 0, 0.3405], ["O", "18f", 0.0103, 0.3933, 0.929]], "relaxed_in": "r²SCAN", "starting_structure": "a measured one from the Crystallography Open Database"}, "values": {"conductivity_W_per_m_K": 8.8, "conductivity_by_axis_W_per_m_K": {"a": 9.6, "b": 9.6, "c": 7.4}, "isotopically_pure_conductivity_W_per_m_K": 9.0, "conductivity_in_100_nm_grains_W_per_m_K": 5.3, "conductivity_by_axis_within_one_100_nm_grain_W_per_m_K": {"a": 5.8, "b": 5.8, "c": 4.4}, "frequency_below_which_heat_is_carried_in_100_nm_grains_cm-1": {"50%": 80, "90%": 239}, "percent_of_heat_by_the_lowest_three_branches_in_100_nm_grains": 63, "lattice_thermal_diffusivity_mm2_per_s": 3.2, "isochoric_heat_capacity_MJ_per_m3_K": 2.77, "heat_carriers": {"median_free_path_nm": 59, "median_speed_km_per_s": 3.4, "median_lifetime_ps": 18, "percent_of_heat_capacity_that_carries_half_the_heat": 0.66}, "frequency_below_which_heat_is_carried_cm-1": {"50%": 59, "90%": 183}, "percent_of_heat_by_frequency_cm-1": {"0 to 50": 40, "50 to 100": 37, "100 to 150": 10, "150 to 200": 4, "200 to 250": 3, "250 to 300": 1, "over 300": 5}, "percent_of_heat_by_branch": {"1": 20, "2": 29, "3": 28, "4": 4, "5": 4, "6": 3, "7 to 30": 13}, "modes_that_carry_the_most_heat": [{"branch": 3, "at": "q = (1/11, 0, 0)", "equivalent_wavevectors": 6, "frequency_cm-1": 47, "speed_km_per_s": 6.6, "lifetime_ps": 61, "percent_of_heat": 10.7}, {"branch": 2, "at": "q = (1/11, 0, 0)", "equivalent_wavevectors": 6, "frequency_cm-1": 25, "speed_km_per_s": 3.6, "lifetime_ps": 80, "percent_of_heat": 4.2}, {"branch": 2, "at": "q = (1/11, 0, 1/3)", "equivalent_wavevectors": 6, "frequency_cm-1": 36, "speed_km_per_s": 3.5, "lifetime_ps": 74, "percent_of_heat": 3.4}, {"branch": 3, "at": "q = (0, 0, 1/3)", "equivalent_wavevectors": 2, "frequency_cm-1": 44, "speed_km_per_s": 5.8, "lifetime_ps": 58, "percent_of_heat": 3.3}, {"branch": 2, "at": "q = (0, 1/11, 1/3)", "equivalent_wavevectors": 6, "frequency_cm-1": 36, "speed_km_per_s": 3.4, "lifetime_ps": 64, "percent_of_heat": 2.8}, {"branch": 3, "at": "q = (1/11, 0, 1/3)", "equivalent_wavevectors": 6, "frequency_cm-1": 60, "speed_km_per_s": 6.0, "lifetime_ps": 20, "percent_of_heat": 2.7}, {"branch": 1, "at": "q = (0, 1/11, 1/3)", "equivalent_wavevectors": 6, "frequency_cm-1": 32, "speed_km_per_s": 3.9, "lifetime_ps": 43, "percent_of_heat": 2.5}, {"branch": 3, "at": "q = (0, 1/11, 1/3)", "equivalent_wavevectors": 6, "frequency_cm-1": 57, "speed_km_per_s": 5.5, "lifetime_ps": 18, "percent_of_heat": 2.1}], "heat_capacity_weighted_anharmonic_linewidth_percent_of_frequency": 1.8, "cubic_forces_at_classical_thermal_displacements_percent_of_harmonic": 13, "four_phonon_percent_of_heat_carrying_phonons_scattering": 7, "tunnelling_percent_of_conductivity": 3}, "ground_state": {"method": "r²SCAN", "program": "dft", "energy_above_hull_meV_per_atom": 12, "magnetic_order": "none"}, "notes_on_the_results": {"notes": ["The conductivity would be 7% higher without four-phonon scattering, and 1% lower in the relaxation-time approximation.", "Our own correction for the longest sound waves, which phono3py's mesh samples poorly, gives 14% of the conductivity.", "The grains' walls are taken to scatter every phonon. The conductivity in grains includes 0.31 W/(m K) of tunnelling, which was calculated again with the walls' scattering added to the modes' widths. The values by axis within one grain include tunnelling.", "Tunnelling isn't calculated again for the mean values without four-phonon scattering and with one isotope of each element, but is held at 0.31 W/(m K).", "By the fitted force constants, the lowest optical mode at Γ is 113 cm⁻¹, moving the atoms mostly along c, with 96% of its kinetic energy on Cd; and the lowest mode of the waves that double the cell, at q = (0, 0, 3/2), is 67 cm⁻¹, moving the atoms mostly perpendicular to c, with 46% of its kinetic energy on Ge, 30% on Cd and 24% on O. A mode can be low because its atoms are heavy, so these shares needn't show which atom is held most loosely.", "A separate calculation of its harmonic spectrum, by frozen waves, found no imaginary mode at its own wavevectors.", "The remaining notes are on the crystal's structure and ground state.", "Another structure of this formula, one from the Materials Project in space group I4_1/a, lies 7 meV per atom below the crystal."]}, "run_times": {"this_property": ["Drawing of randomly displaced supercells: 2 s on 4 vCPUs (AMD EPYC).", "r²SCAN single point, 146 runs: from 6 s (30 atoms, 9 k-points) to 47 s (50 atoms, 9 k-points) on 4 vCPUs, summing to 45 min.", "r²SCAN DFPT permittivity and Born charges with their ground state (10 atoms, 162 k-points, further k-points of its own for the field's response): 26 s on 16 vCPUs (Intel Xeon).", "phono3py and FourPhonon, phonon Boltzmann transport with three-phonon scattering and randomly sampled four-phonon processes, after a fit of force constants to given forces (10 atoms, 1,089 three-phonon q-points): 3.6 min on 16 vCPUs (AMD EPYC).", "Together these used 4.1 vCPU-hours."]}}